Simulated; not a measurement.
{"formula": "BaLaPt8B2", "space_group": "P6/mmm", "property": "electric field gradients and quadrupole couplings", "method": {"name": "r²SCAN", "program": "dft", "known_error": "These runs use's own PAW data, which differ from the ground state's."}, "notes": ["The gradients are for atoms at rest. Vzz is the tensor's principal value of largest size. A coupling is the size of eQVzz/h, for the isotope's tabulated quadrupole moment Q (Stone, IAEA, INDC(NDS)-0833, 2021). A site's number counts its element's sites in the structure's order.", "Spin–orbit coupling is left out, which can move the gradients at and beside Pt. In our tests it moved some heavy elements' by next to nothing, and Bi's in Bi₂Se₃ by over half."], "caution": "Some of these results are doubtful; see the notes after them.", "values": {"sites": {"Ba": {"Vzz_1e21_V_per_m2": 17.2, "asymmetry": 0.0, "isotope": "137Ba", "quadrupole_coupling_size_MHz": 98.0, "highest_NQR_line_MHz": 49.0}, "La": {"Vzz_1e21_V_per_m2": 18.4, "asymmetry": 0.0, "isotope": "139La", "quadrupole_coupling_size_MHz": 91.9, "highest_NQR_line_MHz": 19.7}, "Pt1": {"Vzz_1e21_V_per_m2": -15.0, "asymmetry": 0.0, "Vzz_axis": "along c"}, "Pt2": {"Vzz_1e21_V_per_m2": 22.4, "asymmetry": 0.76, "Vzz_axis": "at right angles to c"}, "B": {"Vzz_1e21_V_per_m2": -0.27, "asymmetry": 0.0, "isotope": "11B", "quadrupole_coupling_size_MHz": 0.263, "highest_NQR_line_MHz": 0.132}}}, "structure": {"cell": {"a": 5.581, "c": 7.591}, "sites": [["Ba", "1a", 0, 0, 0], ["La", "1b", 0, 0, 0.5], ["Pt", "2c", "1/3", "2/3", 0], ["Pt", "6i", 0.5, 0, 0.3023], ["B", "2d", "1/3", "2/3", 0.5]], "relaxed_in": "r²SCAN", "starting_structure": "a calculated one from the Open Quantum Materials Database"}, "ground_state": {"method": "r²SCAN", "program": "dft", "energy_above_hull_meV_per_atom": 13, "magnetic_order": "none"}, "notes_on_the_results": {"notes": ["By Löwdin's projections in the DFT code, Pt1's d orbitals hold 9.12 electrons, and dxy + dx²−y² − (dxz + dyz)/2 − dz² is +0.17, with z along the axis of Vzz; Pt2's d orbitals hold 8.89 electrons, and dxy + dx²−y² − (dxz + dyz)/2 − dz² is −0.16, with z along the axis of Vzz. These counts move charge from anions to cations, so they compare only between sites with like neighbours, and to about 0.03 electron. A positive imbalance makes Vzz more positive, but uneven p orbitals, which aren't counted, often outweigh it.", "The gradient at Pt1 and Pt2 is what is left of large parts that cancel.", "At Ba, La and B, a coarser mesh of k-points may change the gradient by up to a quarter, or by 0.04 × 10²¹ V/m² where it is small.", "We haven't compared a gradient at Pt1 and Pt2 with measurement, so the known error doesn't cover it."]}, "run_times": {"this_property": ["r²SCAN single point with electric field gradients (12 atoms, 1,296 k-points): 53 s on 4 vCPUs (Intel Xeon).", "r²SCAN single point with electric field gradients on a coarser k-mesh as a check (12 atoms, 567 k-points): 31 s on 4 vCPUs (Intel Xeon).", "r²SCAN single point (12 atoms, 567 k-points): 33 s on 4 vCPUs (AMD EPYC).", "Together these used 7.8 vCPU-minutes."]}}